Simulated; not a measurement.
{"formula": "Rb2Pb2S3", "space_group": "C2/c", "property": "effective masses", "method": {"name": "r²SCAN+rVV10 without spin–orbit coupling or phonons, as the bare bands' conductivity masses, averaged over each edge's carriers at 300 K", "program": "The DFT code and BoltzTraP2 26.3.1", "known_error": "In our tests against HSE06 with spin–orbit coupling, r²SCAN's mean masses were 8% off for the electrons of 12 semiconductors and 13% off for the holes of nine, which were mostly too light."}, "notes": ["A carrier's mass is the harmonic mean over directions.", "The distance to the next band is the least at one k-point, among the states within 0.1 eV of the edge.", "Spin–orbit coupling on its heavy atoms can change the masses markedly.", "Coordinates of k are in the reciprocal axes of the conventional cell."], "caution": "The crystal's structure or ground state is in some doubt; see the notes after the results.", "structure": {"cell": {"a": 11.861, "b": 10.932, "c": 7.557, "beta": 114.23}, "sites": [["Rb", "8f", 0.0874, 0.1856, 0.0363], ["Pb", "8f", 0.1618, 0.4204, 0.4801], ["S", "4e", 0, 0.5808, 0.25], ["S", "8f", 0.2041, 0.0767, 0.7515]], "relaxed_in": "r²SCAN+rVV10", "starting_structure": "a calculated one from the Open Quantum Materials Database"}, "values": {"electron_mass_mₑ": 0.59, "electron_masses_by_direction_mₑ": {"at 10° from c": 0.31, "at 10° from the normal to the bc plane": 0.85, "along b": 1.5}, "electron_density_of_states_mass_mₑ": 0.8, "effective_density_of_conduction_states_at_300_K_per_cm3": 1.8e+19, "conduction_bottom_at": "zone-boundary point k = (0, 1, 0)", "distance_to_the_next_conduction_band_eV": 0.32, "hole_mass_mₑ": 1.4, "hole_masses_by_direction_mₑ": {"at 8° from [10−1]": 1.1, "at 19° from [101]": 1.5, "along b": 1.7}, "hole_density_of_states_mass_mₑ": 1.3, "effective_density_of_valence_states_at_300_K_per_cm3": 3.7e+19, "valence_top_at": "Γ", "distance_to_the_next_valence_band_eV": 0.28}, "ground_state": {"method": "r²SCAN+rVV10", "program": "dft", "energy_above_hull_meV_per_atom": 0, "magnetic_order": "none"}, "notes_on_the_results": {"notes": ["The remaining notes are on the crystal's structure and ground state.", "Spin–orbit coupling narrows the gap in r²SCAN+rVV10 little, if at all. In our tests on such compounds of Pb, Bi or Po, that gap was typically 20 to 30% narrower than HSE06's, which may itself be too wide."]}, "run_times": {"this_property": ["r²SCAN+rVV10 single point with band energies, 6 runs (14 atoms, 24 k-points): from 8 s (bands at 39 k-points) to 25 s (bands at 320 k-points) on 16 vCPUs, summing to 1.7 min.", "BoltzTraP2, band interpolation and Boltzmann transport (14 atoms, 5 bands, 638 irreducible k-points): 22 s on 4 vCPUs (Intel Xeon).", "Together these used 28 vCPU-minutes."]}}